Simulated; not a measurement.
{"formula": "NaTl2PbBr5", "space_group": "Cmc2_1", "property": "relaxed structure and formation energy", "method": {"name": "r²SCAN+rVV10", "program": "dft"}, "notes": ["The values with spin–orbit coupling rest on a further run, with no atom moved. All the others leave it out. In our tests on four compounds of Pb, formation energies lay 0.12 eV per atom below measured enthalpies on average without the coupling, and 0.03 below with it.", "The hull is built from a list of measured and predicted phases of these elements, in the same method. Most of those were relaxed by a learned potential and then loosely by DFT, which in a few left the potential's cell as it was.", "Without spin–orbit coupling, which lowers free atoms of Tl, Pb, Bi and Po, the cohesive energy is too high.", "A label such as Tl1 counts that element's sites, in the structure's order.", "The formation energy is relative to bcc Na, hcp Tl, fcc Pb and solid Br₂.", "Our list of phases has no other structure of this formula, so none was compared.", "Without spin–orbit coupling, the gap in r²SCAN+rVV10 of a halide of Tl or Pb is typically about 10% too narrow.", "With spin–orbit coupling a gap in r²SCAN+rVV10 is usually too narrow, so it needn't be nearer the real one than the gap without."], "caution": "Some of these results are doubtful; see the notes after them.", "structure": {"cell": {"a": 4.456, "b": 18.972, "c": 13.892}, "sites": [["Na", "4a", 0, 0.0316, 0], ["Tl", "4a", 0, 0.3701, 0.1553], ["Tl", "4a", 0, 0.402, 0.7741], ["Pb", "4a", 0, 0.2834, 0.4429], ["Br", "4a", 0, 0.01, 0.6888], ["Br", "4a", 0, 0.1219, 0.4549], ["Br", "4a", 0, 0.184, 0.0871], ["Br", "4a", 0, 0.2246, 0.7936], ["Br", "4a", 0, 0.4345, 0.3927]], "relaxed_in": "r²SCAN+rVV10", "before_relaxation": {"source": "a calculated one from the Alexandria database", "space_group": "Cmc2_1", "cell": {"a": 4.515, "b": 19.085, "c": 15.011}, "sites": [["Na", "4a", 0, 0.0429, 0], ["Tl", "4a", 0, 0.3714, 0.1495], ["Tl", "4a", 0, 0.4139, 0.7911], ["Pb", "4a", 0, 0.2755, 0.4197], ["Br", "4a", 0, 0.0023, 0.6787], ["Br", "4a", 0, 0.1168, 0.46], ["Br", "4a", 0, 0.1982, 0.0525], ["Br", "4a", 0, 0.2328, 0.7768], ["Br", "4a", 0, 0.4316, 0.3891]]}}, "values": {"formation_energy_eV_per_atom": -1.147, "energy_above_hull_meV_per_atom": 40, "cohesive_energy_eV_per_atom": 2.96, "band_gap_eV": 2.87, "gap_is_direct": true, "least_direct_gap_eV": 2.87, "density_g_per_cm3": 5.87, "volume_Å3_per_atom": 32.62, "magnetic_order": "none", "formation_energy_with_spin_orbit_eV_per_atom": -1.076, "band_gap_with_spin_orbit_eV": 2.43, "least_direct_gap_with_spin_orbit_eV": 2.45, "dimensions_of_bonding": 3, "is_polar": true, "nearest_neighbours_Å": {"Na–Br": 2.74, "Pb–Br": 2.95, "Tl–Br": 3.22}, "neighbours": {"Na": "5 Br at 2.74 to 3.13 Å [distorted NaBr₅ trigonal bipyramid]", "Tl1 and Tl2": "8 Br at 3.22 to 3.79 Å", "Pb": "6 Br at 2.95 to 3.07 Å [PbBr₆ octahedron, angles 84 to 100°]", "Br1": "1 Na at 2.74 Å and 4 Tl (2 at 3.22 and 2 at 3.25 Å)", "Br2": "1 Na at 2.98 Å, 1 Pb at 3.07 Å and 4 Tl (2 at 3.39 and 2 at 3.57 Å)", "Br3": "2 Pb at 3.06 Å, 1 Na at 3.13 Å and 3 Tl (1 at 3.66 and 2 at 3.79 Å)", "Br4": "2 Pb at 3.05 Å (94° apart) and 3 Tl (1 at 3.38 and 2 at 3.45 Å)", "Br5": "2 Na at 2.76 Å, 1 Pb at 2.95 Å and 2 Tl at 3.51 and 3.52 Å"}, "lowest_mixture_of_other_formulas": [{"formula": "Tl3PbBr5", "space_group": "P2_12_12_1", "share_of_atoms": 0.6, "formation_energy_eV_per_atom": -1.0, "structure_is_from": "the Materials Project"}, {"formula": "NaBr", "space_group": "Fm-3m", "share_of_atoms": 0.222, "formation_energy_eV_per_atom": -1.8, "structure_is_from": "the Materials Project"}, {"formula": "TlPb2Br5", "space_group": "P2_1/c", "share_of_atoms": 0.178, "formation_energy_eV_per_atom": -1.051, "structure_is_from": "the Materials Project"}], "energy_above_that_mixture_meV_per_atom": 40}, "notes_on_the_results": {"notes": ["DFT reaches this structure both by itself and after a learned potential has taken the relaxation's first steps. No distortion of lower symmetry was looked for, except any that an order of spins or orbitals brings, so the crystal may be unstable against one.", "The crystal's relaxation moved far from the starting structure.", "Through its 5 Br, Na shares edges with 6 Tl and 2 Pb, and corners with 2 Na (Na–Br–Na 108°), 3 Tl and 1 Pb. Through its 8 Br, Tl1 shares faces with 3 Tl and 1 Pb, edges with 2 Na, 3 Tl and 2 Pb, and corners with 3 Na, 4 Tl and 2 Pb. Through its 8 Br, Tl2 shares faces with 3 Tl, edges with 4 Na, 3 Tl and 3 Pb, and corners with 4 Tl and 3 Pb. Through its 6 Br, Pb shares a face with 1 Tl, edges with 2 Na, 5 Tl and 2 Pb, and corners with 1 Na and 5 Tl.", "No moments survive from a start with parallel spins.", "The band gap is direct, at Γ."], "on_the_method": {"known_error": "On compounds with a large volume per atom in our tests, it missed measured formation enthalpies by 0.06 eV per atom and volumes by 1.7% on average. Its competing phases and elements may have used any of our builds. Put on one zero, their energies agreed within 0.13 meV per atom in nine of ten, but about one magnetic run in fifty ended in another state."}}, "run_times": {"relaxation_and_ground_state": ["The learned potential PET-MAD, first guess at the structure, which DFT may not use (18 atoms): 12 s on 4 vCPUs (AMD EPYC).", "r²SCAN+rVV10 single point, 3 runs (18 atoms): from 18 s (12 k-points) to 64 s (20 k-points, spin-polarised) on 4 vCPUs (Intel Xeon), summing to 2.4 min.", "r²SCAN+rVV10 relaxation, 4 runs (18 atoms): from 14 s (10 k-points, 6 steps) to 35 s (20 k-points, 8 steps) on 16 vCPUs (Intel Xeon), summing to 89 s.", "r²SCAN+rVV10 single point with band energies (18 atoms, 20 k-points, bands at 54 k-points): 32 s on 16 vCPUs (Intel Xeon).", "r²SCAN+rVV10 single point with band energies (18 atoms, 20 k-points, bands at 5 k-points): 30 s on 4 vCPUs (Intel Xeon).", "r²SCAN+rVV10+SOC single point with band energies, 2 runs (18 atoms, 12 k-points): 17 s (with a search for the band edges over many further k-points) and 27 s (bands at 8 k-points) on 16 vCPUs.", "Together these used 56 vCPU-minutes."]}}